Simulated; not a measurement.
{"formula": "Pb2MnO4", "space_group": "P-42_1c", "property": "relaxed structure and formation energy", "method": {"name": "r²SCAN+U (U = 1.7 eV on Mn)", "program": "dft", "known_error": "On oxides and halides with a U in our tests, it missed measured formation enthalpies by 0.03 eV per atom and volumes by 1% on average. Its competing phases and elements may have used any of our builds. Put on one zero, their energies agreed within 0.13 meV per atom in nine of ten, but about one magnetic run in fifty ended in another state."}, "notes": ["The values with spin–orbit coupling rest on a further run, with no atom moved and the spins started along c. All the others leave it out. In our tests on four compounds of Pb, formation energies lay 0.12 eV per atom below measured enthalpies on average without the coupling, and 0.03 below with it.", "The hull is built from a list of measured and predicted phases of these elements, in the same method. Most of those were relaxed by a learned potential and then loosely by DFT, which in a few left the potential's cell as it was.", "The energies of the metals with a U, and of O₂, F₂ and Cl₂, each have a shift that is fitted to measured formation enthalpies.", "A label such as Pb1 counts that element's sites, in the structure's order.", "The formation energy is relative to fcc Pb, Mn's fitted energy and O₂'s fitted energy.", "Our list of phases has no other structure of this formula, so none was compared.", "Its gap is called direct or indirect in the zone of the magnetic cell, which is twice as large as the crystal's primitive cell and folds its bands.", "In our tests on oxides, the gap in r²SCAN with a U missed measured ones by 0.5 eV on average, and was about as often too wide as too narrow.", "r²SCAN+U can choose the wrong magnetic order, or give one to a crystal that really has none."], "structure": {"cell": {"a": 12.909, "c": 5.135}, "sites": [["Pb", "8e", 0.0015, 0.3292, 0.2052], ["Pb", "8e", 0.0771, 0.124, 0.7551], ["Mn", "8e", 0.1969, 0.7735, 0.7629], ["O", "8e", 0.0614, 0.7746, 0.9006], ["O", "8e", 0.0862, 0.1889, 0.3444], ["O", "8e", 0.1443, 0.7228, 0.4357], ["O", "8e", 0.1733, 0.2579, 0.9227]], "relaxed_in": "r²SCAN+U (U = 1.7 eV on Mn)", "before_relaxation": {"source": "a measured one from the Crystallography Open Database", "space_group": "P-42_1c", "cell": {"a": 12.773, "c": 5.142}, "sites": [["Pb", "8e", 0.007, 0.3308, 0.2039], ["Pb", "8e", 0.0776, 0.1221, 0.7563], ["Mn", "8e", 0.1959, 0.7719, 0.7633], ["O", "8e", 0.055, 0.772, 0.928], ["O", "8e", 0.082, 0.186, 0.38], ["O", "8e", 0.138, 0.713, 0.445], ["O", "8e", 0.165, 0.251, 0.945]]}}, "values": {"formation_energy_eV_per_atom": -1.588, "energy_above_hull_meV_per_atom": 4, "band_gap_eV": 1.68, "gap_is_direct": false, "least_direct_gap_eV": 1.83, "density_g_per_cm3": 8.28, "volume_Å3_per_atom": 15.28, "magnetic_order": "antiferromagnetic", "kind_of_order_is_decided_in_this_method": true, "net_moment_μB_per_formula_unit": 0.0, "formation_energy_with_spin_orbit_eV_per_atom": -1.515, "band_gap_with_spin_orbit_eV": 1.63, "dimensions_of_bonding": 3, "is_polar": false, "nearest_neighbours_Å": {"Mn–O": 1.89, "Pb–O": 2.21}, "neighbours": {"Pb1": "4 O (3 at 2.21 to 2.32 and 1 at 2.80 Å) [PbO₃ trigonal pyramid; 2 more O at 3.23 to 3.30 Å]", "Pb2": "5 O (3 at 2.27 to 2.34 and 2 at 2.73 to 2.78 Å) [2 more O at 3.12 to 3.14 Å]", "Mn": "6 O at 1.89 to 1.94 Å [MnO₆ octahedron, angles 81 to 100°]", "O1": "1 Mn at 1.89 Å and 3 Pb (1 at 2.21, 1 at 2.34 and 1 at 2.73 Å)", "O2": "1 Mn at 1.90 Å and 2 Pb at 2.23 and 2.27 Å", "O3 and O4": "2 Mn at 1.92 to 1.94 Å (98 to 99° apart) and 2 Pb (1 at 2.30 to 2.32 and 1 at 2.78 to 2.80 Å)"}, "shortest_distances_of_other_pairs_Å": {"Mn–Mn": 2.92, "Pb–Mn": 3.28, "Pb–Pb": 3.64}, "lowest_mixture_of_other_formulas": [{"formula": "PbMnO3", "space_group": "R-3", "share_of_atoms": 0.714, "formation_energy_eV_per_atom": -1.699, "structure_is_from": "Alexandria"}, {"formula": "PbO", "space_group": "P4/nmm", "share_of_atoms": 0.286, "formation_energy_eV_per_atom": -1.322, "structure_is_from": "the Materials Project"}], "energy_above_that_mixture_meV_per_atom": 4}, "measured": ["Measured at an unlisted temperature: a = 12.773 Å and c = 5.142 Å (Teichert and Müller-Buschbaum, Zeitschrift für anorganische und allgemeine Chemie, 1991; COD 2002499). The relaxed volume is 2.0% larger. In the measured cell, the relaxed fractional coordinates put every atom within 0.20 Å of its measured place. One Pb atom's 3 nearest O in the measured crystal lie at a mean of 2.22 Å, and in the relaxed one the same atoms lie at a mean of 2.30 Å. One Mn atom's 6 nearest O in the measured crystal lie at a mean of 1.97 Å, and in the relaxed one the same atoms lie at a mean of 1.91 Å. Either the calculation or the measurement may be at fault, since published coordinates are often much less sure than the cell.", "The measured magnetic order is antiferromagnetic, non-collinear (quoted by Radaelli and Gurung, arXiv:2501.02947, 2025).", "A real order can be non-collinear, or repeat over a longer distance than any of the few arrangements that are calculated.", "Measured: volume 14.98 Å³/atom (diffraction)."], "notes_on_the_results": {"notes": ["DFT reaches this structure both by itself and after a learned potential has taken the relaxation's first steps. No distortion of lower symmetry was looked for, except any that an order of spins or orbitals brings, so the crystal may be unstable against one.", "Through its 4 O, Pb1 shares edges with 2 Pb and 1 Mn, and corners with 1 Pb (Pb–O–Pb 125°) and 4 Mn. Through its 5 O, Pb2 shares edges with 2 Pb and 3 Mn, and corners with 3 Pb (Pb–O–Pb 92 to 125°) and 1 Mn. Through its 6 O, Mn shares edges with 4 Pb and 2 Mn, and corners with 5 Pb.", "The relaxed crystal is itself among the listed phases, one from the Materials Project, and the Materials Project or the COD lists a sample in its space group.", "Occupations of the d shells' natural orbitals, out of 1 for each spin, with U = 1.7 eV on Mn: Mn, majority 0.99 × 3, 0.49 × 2 and minority 0.32 × 2, 0.13, 0.12 × 2."]}, "run_times": {"relaxation_and_ground_state": ["The learned potential PET-OMat, first guess at the structure, which DFT may not use (56 atoms): 12 s on 4 vCPUs (AMD EPYC).", "r²SCAN+U single point, 8 runs (56 atoms, spin-polarised): from 30 s to 78 s (both of those: 12 k-points) on 16 vCPUs, summing to 6.1 min.", "r²SCAN+U relaxation, 2 runs (56 atoms, 12 k-points, spin-polarised, 6 steps): 60 to 68 s each on 16 vCPUs.", "r²SCAN+U search for the lowest filling of the orbitals (56 atoms, 4 k-points, spin-polarised, light settings): 5.9 min on 4 vCPUs (Intel Xeon).", "r²SCAN+U single point (56 atoms, 12 k-points, light settings): 47 s on 4 vCPUs (Intel Xeon).", "r²SCAN+U single point, 32 runs (spin-polarised): from 27 s (56 atoms, 12 k-points, light settings) to 6.3 min (112 atoms, 20 k-points) on 16 vCPUs, summing to 39 min.", "r²SCAN+U single point with band energies, 2 runs (112 atoms, 20 k-points, bands at 15 k-points, spin-polarised): 5.5 to 6.2 min each on 16 vCPUs (AMD EPYC).", "r²SCAN+U single point with band energies (112 atoms, 4 k-points, bands at 12 k-points, spin-polarised): 2.1 min on 16 vCPUs (Intel Xeon).", "r²SCAN+U+SOC single point with band energies (112 atoms, 4 k-points, bands at 12 k-points): 13 min on 16 vCPUs (Intel Xeon).", "Together these used 20 vCPU-hours."]}}